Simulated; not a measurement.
{"formula": "Ag2HgSiTeS3", "space_group": "Cm", "property": "large polarons", "method": {"name": "r²SCAN+rVV10, by Fröhlich's model and Feynman's solution of it, from the band masses, the Born charges and the vibrations at Γ, with the response to a field in r²SCAN", "program": "dft", "known_error": "In our tests on six simple semiconductors and halides, the electrons' coupling lay within 20% of the value that follows from measurements in five (listed by Devreese, arXiv:cond-mat/0004497) and was half of it in CuCl (whose measured phonon we took from memory), and holes, edges of d or f bands and compounds of Pb, Bi or Po weren't tested."}, "notes": ["Spin–orbit coupling is left out. Where an edge is made of the levels of Hg or Te, other than s levels, it can change that carrier's mass severalfold, and the other values change with the mass.", "Masses are in electron masses, at the polar phonons' energy from each band edge, and α is the Fröhlich coupling. The model leaves out short-range forces, which can trap a carrier whatever its α.", "Here k is in the reciprocal vectors of the cell that is given.", "The remaining notes are on the crystal's structure and ground state.", "r²SCAN+rVV10 puts Cu's and Ag's filled d levels too high, so such a compound's gap is typically 0.6 to 1.1 eV too narrow, and can close."], "caution": "Some of these results are doubtful; see the notes after them.", "structure": {"cell": {"a": 8.231, "b": 7.89, "c": 7.065, "beta": 124.13}, "sites": [["Ag", "4b", 0, 0.2003, 0], ["Hg", "2a", 0.4474, 0, 0.4881], ["Si", "2a", 0.9356, 0, 0.4558], ["Te", "2a", 0.3026, 0, 0.7521], ["S", "2a", 0.8252, 0, 0.6646], ["S", "4b", 0.3562, 0.2822, 0.2413]], "relaxed_in": "r²SCAN+rVV10", "starting_structure": "a calculated one from the Open Quantum Materials Database"}, "values": {"electron_frohlich_coupling": null, "electron_polaron_binding_meV": null, "electron_polaron_mass_m_e": null, "hole_frohlich_coupling": null, "hole_polaron_binding_meV": null, "hole_polaron_mass_m_e": null, "mean_longitudinal_polar_phonon_meV": null}, "ground_state": {"method": "r²SCAN+rVV10", "program": "dft", "energy_above_hull_meV_per_atom": 68, "magnetic_order": "none"}, "notes_on_the_results": {"notes": ["A polar vibration is so soft that the coupling depends on small errors in the forces. The lowest polar one lies at 16 cm⁻¹, and its kinetic energy is 55% Hg and 31% Ag. Adding (2.5 meV)² to the square of each vibration's energy changes the coupling by more than our limit of 8%.", "ε∞ is 7.83 and ε₀ is 14.8, and 1/ε∞ − 1/ε₀, as a mean over directions, is 0.0584. The longitudinal polar modes that screen most lie between 2 and 62 meV. One mean stands for them only roughly. Of all this, only ε∞ counts as a value.", "Electrons, at Γ: the conductivity mass is 0.19, and α uses ⟨√m⟩² = 0.19. Summed over the polar modes, α is 0.91, and with a mean phonon of 14 meV the length √(ħ/2mω) is 38.1 Å. The polaron is bound by 12.9 meV, and its mass is 0.22. None of these numbers for the electrons counts as a value, since they rest on that soft vibration.", "Holes, at a point near k = (0.76, 0, −0.19): the conductivity mass is 0.72, and α uses ⟨√m⟩² = 0.84. Summed over the polar modes, α is 1.79, and with a mean phonon of 15 meV the length √(ħ/2mω) is 17.6 Å. The polaron is bound by 26.8 meV, and its mass is 1.2. With the band's anisotropy, the coupling is taken to add to the polaron's mass as α = 2.39 would in a round band. By direction and band, the masses run from about 0.37 to 2.0 or more, so one mass stands for them only roughly. None of these numbers for the holes counts as a value, since they rest on that soft vibration.", "The lowest vibration at Γ, at 16 cm⁻¹, is too near zero to tell whether the crystal would distort.", "With so narrow a calculated gap, ε∞ and a light band's mass can be far off, and the polarons' values with them."]}, "run_times": {"this_property": ["r²SCAN+rVV10 finite-difference Γ-point phonons with their ground state, 2 runs (8 atoms): 2.5 min (200 k-points) and 10 min (768 k-points) on 16 vCPUs (AMD EPYC).", "r²SCAN DFPT permittivity and Born charges with their ground state (8 atoms, 200 k-points, 600-point k-mesh for the density and further k-points of its own for the field's response): 2.4 min on 16 vCPUs (AMD EPYC).", "r²SCAN+rVV10 single point with band energies, 2 runs (8 atoms, 128 k-points): 15 s (bands at 105 k-points) and 21 s (bands at 197 k-points) on 16 vCPUs (AMD EPYC).", "r²SCAN+rVV10 single point with band energies, 2 runs (8 atoms, 128 k-points, bands at 1 k-point): 11 to 20 s each on 4 vCPUs (AMD EPYC).", "Together these used 4.3 vCPU-hours."]}}